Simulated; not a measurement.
{"series": "Ru in the voids of amorphous diborides", "what_changes": "the metal", "about": "These values are gathered from the members' own records, and the series may have further members that aren't given here. A pair of members is compared in the methods that have both. The methods disagree on it if two put it in opposite orders, each by more than any stated margin, and it's otherwise too close to tell if one is within that margin. Signs are counted likewise. A percentage is null where the mean size is within the margin. Agreement between methods doesn't show that they're right.", "quantities": [{"quantity": "the mean solution energy of an extra atom that was put into a void, against its element, in eV", "methods_and_checks": ["Plane-wave PAW DFT, on paths that a learned potential proposed, in cells of 100 to 120 atoms that learned potentials quenched. The other methods are single points on them, and PBEsol's and RPBE's are scaled to their own volumes. This missed its check. It rests on three loose measurements of Cu's activation energy, with a mark of 25% on average. The last probably includes the energy of solution, and our mean top over the element is 58% under it. We found no value that we could use for amorphous Ta–N, Ta–Si–N, Ti–Si–N, W–N or a carbide. In 32 scored cases in metallic glasses the same barrier was on average 53% off, and too low in all. So these single hops' barriers and rates shouldn't be taken for those of long-range diffusion. No solution energy was checked. Sites differ, so in nitrides and carbides a case's mean solution energy has a standard error of about 0.24 eV (34% of its typical size), and its mean barrier one of 0.23 eV (18%). In other hosts those are 0.16 eV (26%) and 0.18 eV (16%)."], "members": [{"member": "amorphous TiB₂", "note": "In 2 of 6 places it took a host atom's site. Its record has doubts on 4 of 6 places.", "r²SCAN": -1.06, "PBEsol": -1.16, "RPBE": -1.01}, {"member": "amorphous ZrB₂", "note": "In 1 of 6 places it took a host atom's site. Its record has doubts on 1 of 6 places.", "r²SCAN": -0.34, "PBEsol": -0.43, "RPBE": -0.32}, {"member": "amorphous TaB₂", "note": "In 2 of 6 places it took a host atom's site.", "r²SCAN": -0.27, "PBEsol": -0.47, "RPBE": -0.3}], "agreement": {"margin": 0.05, "all methods": {"on_each_member's_sign": {"agree": 3, "disagree": 0}, "on_each_pair's_order": {"agree": 2, "disagree": 0, "too_close_to_tell": 1}}, "PBEsol against r²SCAN": {"on_each_member's_sign": {"agree": 3, "disagree": 0}, "on_each_pair's_order": {"agree": 2, "disagree": 0, "too_close_to_tell": 1}, "mean_difference": -0.13, "mean_absolute_difference_as_percent_of_the_mean_size": 23.4, "mean_absolute_difference_in_changes_between_members_as_percent_of_their_mean_size": 13.9}, "RPBE against r²SCAN": {"on_each_member's_sign": {"agree": 3, "disagree": 0}, "on_each_pair's_order": {"agree": 2, "disagree": 0, "too_close_to_tell": 1}, "mean_difference": 0.0133, "mean_absolute_difference_as_percent_of_the_mean_size": 6.0, "mean_absolute_difference_in_changes_between_members_as_percent_of_their_mean_size": 10.1}}}, {"quantity": "the mean barrier of the lowest single hop that was found from where it came to rest, in eV", "methods_and_checks": ["Plane-wave PAW DFT, on paths that a learned potential proposed, in cells of 100 to 120 atoms that learned potentials quenched. The other methods are single points on them, and PBEsol's and RPBE's are scaled to their own volumes. This missed its check. It rests on three loose measurements of Cu's activation energy, with a mark of 25% on average. The last probably includes the energy of solution, and our mean top over the element is 58% under it. We found no value that we could use for amorphous Ta–N, Ta–Si–N, Ti–Si–N, W–N or a carbide. In 32 scored cases in metallic glasses the same barrier was on average 53% off, and too low in all. So these single hops' barriers and rates shouldn't be taken for those of long-range diffusion. No solution energy was checked. Sites differ, so in nitrides and carbides a case's mean solution energy has a standard error of about 0.24 eV (34% of its typical size), and its mean barrier one of 0.23 eV (18%). In other hosts those are 0.16 eV (26%) and 0.18 eV (16%)."], "members": [{"member": "amorphous TiB₂", "note": "In 2 of 6 places it took a host atom's site. Its record has doubts on 4 of 6 places.", "r²SCAN": 2.27, "PBEsol": 2.27, "RPBE": 2.16}, {"member": "amorphous ZrB₂", "note": "In 1 of 6 places it took a host atom's site. Its record has doubts on 1 of 6 places.", "r²SCAN": 1.87, "PBEsol": 2.0, "RPBE": 1.81}, {"member": "amorphous TaB₂", "note": "In 2 of 6 places it took a host atom's site.", "r²SCAN": 2.21, "PBEsol": 2.27, "RPBE": 2.08}], "agreement": {"margin": 0.05, "all methods": {"on_each_member's_sign": {"agree": 3, "disagree": 0}, "on_each_pair's_order": {"agree": 2, "disagree": 0, "too_close_to_tell": 1}}, "PBEsol against r²SCAN": {"on_each_member's_sign": {"agree": 3, "disagree": 0}, "on_each_pair's_order": {"agree": 2, "disagree": 0, "too_close_to_tell": 1}, "mean_difference": 0.0633, "mean_absolute_difference_as_percent_of_the_mean_size": 3.0, "mean_absolute_difference_in_changes_between_members_as_percent_of_their_mean_size": 32.5}, "RPBE against r²SCAN": {"on_each_member's_sign": {"agree": 3, "disagree": 0}, "on_each_pair's_order": {"agree": 3, "disagree": 0}, "mean_difference": -0.1, "mean_absolute_difference_as_percent_of_the_mean_size": 4.7, "mean_absolute_difference_in_changes_between_members_as_percent_of_their_mean_size": 17.5}}}, {"quantity": "the mean energy at that hop's top, against the guest's element, in eV", "methods_and_checks": ["Plane-wave PAW DFT, on paths that a learned potential proposed, in cells of 100 to 120 atoms that learned potentials quenched. The other methods are single points on them, and PBEsol's and RPBE's are scaled to their own volumes. This missed its check. It rests on three loose measurements of Cu's activation energy, with a mark of 25% on average. The last probably includes the energy of solution, and our mean top over the element is 58% under it. We found no value that we could use for amorphous Ta–N, Ta–Si–N, Ti–Si–N, W–N or a carbide. In 32 scored cases in metallic glasses the same barrier was on average 53% off, and too low in all. So these single hops' barriers and rates shouldn't be taken for those of long-range diffusion. No solution energy was checked. Sites differ, so in nitrides and carbides a case's mean solution energy has a standard error of about 0.24 eV (34% of its typical size), and its mean barrier one of 0.23 eV (18%). In other hosts those are 0.16 eV (26%) and 0.18 eV (16%)."], "members": [{"member": "amorphous TiB₂", "note": "In 2 of 6 places it took a host atom's site. Its record has doubts on 4 of 6 places.", "r²SCAN": 1.21, "PBEsol": 1.11, "RPBE": 1.15}, {"member": "amorphous ZrB₂", "note": "In 1 of 6 places it took a host atom's site. Its record has doubts on 1 of 6 places.", "r²SCAN": 1.54, "PBEsol": 1.57, "RPBE": 1.49}, {"member": "amorphous TaB₂", "note": "In 2 of 6 places it took a host atom's site.", "r²SCAN": 1.93, "PBEsol": 1.8, "RPBE": 1.78}], "agreement": {"margin": 0.05, "all methods": {"on_each_member's_sign": {"agree": 3, "disagree": 0}, "on_each_pair's_order": {"agree": 3, "disagree": 0}}, "PBEsol against r²SCAN": {"on_each_member's_sign": {"agree": 3, "disagree": 0}, "on_each_pair's_order": {"agree": 3, "disagree": 0}, "mean_difference": -0.0667, "mean_absolute_difference_as_percent_of_the_mean_size": 5.6, "mean_absolute_difference_in_changes_between_members_as_percent_of_their_mean_size": 22.2}, "RPBE against r²SCAN": {"on_each_member's_sign": {"agree": 3, "disagree": 0}, "on_each_pair's_order": {"agree": 3, "disagree": 0}, "mean_difference": -0.0867, "mean_absolute_difference_as_percent_of_the_mean_size": 5.6, "mean_absolute_difference_in_changes_between_members_as_percent_of_their_mean_size": 13.9}}}]}